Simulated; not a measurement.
{"material": "amorphous Ga₇₀Ge₃₀ oxide", "nominal_atomic_percent": {"Ga": 26.42, "Ge": 11.32, "O": 62.26}, "how_its_cells_were_made": "The learned potential PET-MAD-S 1.6 cooled 6 melts of about 98 atoms (starting temperature 3000 to 3800 K) at 66 to 83 K/ps, with its pressure corrected to DFT's, to 45% of their starting temperature, and then to 300 K in a few ps. VASP, in r²SCAN+rVV10 without spin, then relaxed each glass's atoms and volume at 0 K. Springs kept the hot anions from pairing. So fast a quench leaves more disorder than a real glass has, and the composition may really crystallise or unmix.", "cell": "Number 2 of 6. One cell's values scatter about the glass's.", "atoms_in_the_cell": {"Ga": 26, "Ge": 11, "O": 61}, "structure": {"method": "A learned potential's quench, last relaxed in r²SCAN+rVV10 by our DFT code.", "cubic_cell_side_angstrom": 10.676, "positions_angstrom": {"Ga": [[4.91, 5.01, 10.08], [1.12, 3.55, 0.65], [7.86, 9.95, 3.91], [3.82, 5.41, 4.59], [7.05, 2.15, 2.59], [3.73, 2.1, 9.88], [8.22, 10.65, 9.92], [6.69, 8.74, 8.2], [4.31, 6.57, 7.55], [1.77, 1.08, 2.05], [3.76, 2.89, 3.13], [4.66, 0.13, 3.28], [9.16, 7.13, 2.07], [5.43, 5.29, 2.05], [10.31, 8.53, 8.61], [6.28, 1.61, 5.48], [0.88, 4.47, 3.92], [1.62, 9.21, 6.44], [4.7, 2.99, 7.4], [6.6, 5.7, 6.3], [8.26, 4.25, 0.21], [10.27, 1.0, 7.26], [3.98, 8.12, 2.57], [5.28, 8.62, 5.6], [2.71, 1.54, 5.71], [4.3, 10.17, 7.76]], "Ge": [[5.18, 10.35, 0.15], [8.06, 2.67, 8.01], [6.92, 7.27, 3.58], [9.54, 1.22, 1.63], [1.22, 8.76, 0.91], [2.35, 6.05, 1.48], [0.07, 0.02, 4.58], [1.48, 3.32, 8.21], [1.28, 6.06, 6.57], [10.44, 5.86, 10.08], [8.76, 3.65, 5.11]], "O": [[1.04, 9.28, 4.7], [4.98, 4.32, 3.51], [4.9, 3.4, 9.3], [5.14, 4.8, 6.92], [1.1, 4.87, 2.1], [2.59, 3.86, 4.33], [10.26, 4.11, 10.29], [5.98, 9.93, 6.89], [9.8, 6.79, 8.8], [2.63, 2.69, 1.66], [9.19, 2.67, 6.59], [6.42, 4.78, 0.61], [8.22, 5.07, 5.94], [9.1, 10.55, 5.14], [0.05, 9.9, 7.41], [8.31, 9.07, 8.96], [8.65, 1.08, 8.47], [5.19, 9.32, 9.36], [8.01, 8.52, 2.62], [10.01, 3.49, 3.95], [8.36, 2.77, 1.39], [7.35, 2.79, 4.39], [6.24, 0.2, 4.34], [2.72, 2.99, 7.02], [0.85, 4.92, 7.84], [6.32, 7.12, 7.47], [4.2, 6.42, 9.3], [3.02, 5.97, 6.2], [2.8, 7.77, 1.11], [1.99, 10.0, 1.82], [3.94, 8.33, 6.93], [3.04, 1.12, 3.73], [8.07, 6.01, 3.19], [0.18, 7.73, 1.89], [4.22, 9.12, 4.12], [0.75, 1.29, 5.66], [1.14, 7.65, 7.28], [5.62, 7.11, 2.33], [9.49, 10.57, 0.5], [0.83, 8.96, 9.94], [3.85, 5.12, 1.02], [8.15, 0.68, 2.67], [3.75, 0.66, 0.25], [5.0, 9.64, 1.78], [3.07, 6.49, 3.2], [7.83, 3.96, 9.09], [6.67, 0.56, 0.01], [4.54, 2.15, 5.61], [5.55, 6.53, 4.9], [0.09, 0.78, 3.0], [9.02, 6.02, 0.59], [5.26, 1.84, 2.48], [7.05, 8.46, 4.9], [1.44, 6.0, 10.55], [6.57, 2.37, 7.13], [2.86, 10.57, 6.61], [0.36, 1.92, 0.96], [0.45, 2.0, 8.47], [2.28, 3.32, 9.81], [4.28, 1.25, 8.32], [0.43, 5.79, 5.09]]}}, "density": {"method": "The volume that VASP's r²SCAN+rVV10 gave after the learned potential's quench.", "known_error": "It was 4% from the measured density (root mean square) in 45 oxide glasses and dense films.", "g_per_cm3": 4.9}, "thermal_conductivity": {"method": "Calculated by the harmonic theory of Allen and Feldman, in r²SCAN+rVV10 without spin, by our plane-wave PAW DFT code. That relaxed the cell's atoms again at its volume, to 0.003 eV/Å, and found its force constants by perturbation theory, at 500 eV and Γ. They were interpolated to 4×4×4 wavevectors, with the long-ranged forces of the Born charges. A mode's diffusivity sums its couplings to the others by the heat flux, and we gave that sum's delta function a Gaussian's standard deviation of 1.2 meV, which is four spacings of the lower half of the modes. The modes have Bose–Einstein statistics, and the structure is frozen at every temperature. Anharmonicity, the long free paths of sound waves, any electrons' heat and a film's interfaces are left out.", "known_error": "It usually reads low, and it failed its check on films. For about 55 bulk oxide glasses at room temperature, it gave a median 0.8 of the measured value, and 0.65 to 1.1 for eight in ten. About a quarter of those were measured as diffusivities, which we multiplied by our own heat capacities. For 19 oxide and nitride films the median was 0.8 too, but that range was 0.5 to 1.6, and it predicted the changes between one laboratory's films no better than assuming none. In–Zn and In–Ga–Zn oxides read 0.45 to 0.75, and no oxide of Hf or Zr could be checked. Other temperatures are nearly unchecked, and the cold values can be much lower still, as Si₃N₄'s was at 100 K.", "cautions": ["Some of these results are doubtful; see the notes after them."], "at_300_k_w_per_m_k": 0.777, "along_x_y_and_z_at_300_k_w_per_m_k": [0.783, 0.831, 0.717], "by_temperature_w_per_m_k": {"100 K": 0.429, "150 K": 0.572, "200 K": 0.667, "250 K": 0.731, "300 K": 0.777, "400 K": 0.834, "500 K": 0.865, "600 K": 0.884}, "notes_on_the_results": {"cautions": ["In this cell, some interpolated modes away from Γ are imaginary, and are left out."]}}, "dielectric_response": {"method": "Perturbation theory in r²SCAN+rVV10 by our DFT code, on a shifted 2×2×2 mesh, with the ions' part from the harmonic modes at Γ. One soft mode can dominate that part in a cell.", "known_error": "These weren't themselves checked against measurements. In 356 oxide cells both constants were a median 2% above those of a method in VASP, whose static constant erred by about 25% against measured oxides. That one was 1.6 to 1.8 times too high for five of nine films with much La or Zr, and only 0.4 to 0.6 of the four highest measured constants, those of Nb₂O₅, SrTa₂O₆, LaLuO₃ and a bismuth borate.", "electronic_dielectric_constant": 3.38, "static_dielectric_constant": 12.0, "mean_born_charges_e": {"Ga": 2.98, "Ge": 3.39, "O": -1.88}}, "run_times": ["r²SCAN+rVV10 relaxation, perturbation theory with a field and Allen–Feldman sums in our DFT code (98 atoms): 963 s on 16 vCPUs (AMD EPYC)."]}